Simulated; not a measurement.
{"formula": "Cs3Tl2NpCl9", "space_group": "P-3m1", "property": "effective masses", "method": {"name": "r²SCAN+rVV10 without spin–orbit coupling or phonons, as the bare bands' conductivity masses, averaged over each edge's carriers at 300 K", "program": "The DFT code and BoltzTraP2 26.3.1", "known_error": "We have no test on magnets or on bands as narrow as its electrons', whose masses depend strongly on the functional, and whose real carriers often hop as small polarons."}, "notes": ["A carrier's mass is the harmonic mean over directions.", "The distance to the next band is the least at one k-point, among the states within 0.1 eV of the edge.", "The masses are averaged over magnetic domains.", "The moments are held in their order, which a real crystal may have lost at 300 K. Another order, even of nearly the same energy, can halve or double a heavy mass.", "Values are capped at 50 mₑ. A heavier mass is only rough, and the interpolation's noise can make it far too light.", "In reality an actinide's 5f bands are much changed by spin–orbit coupling and by correlation, which are left out, so the figures for any edge that is made of them are only a rough guide.", "The remaining notes are on the crystal's structure and ground state.", "A partly filled 5f shell has several states in r²SCAN, and a calculation can end in one that is up to 0.1 eV per atom above the lowest, with another gap and another ranking of the magnetic orders.", "The ground state's moments on neptunium are the spins alone, without the orbital moments that spin–orbit coupling brings. The real moments on neptunium, and their order, may be quite different, or they may vanish.", "r²SCAN puts the filled 5f levels of neptunium too high and the empty ones too low, so the real gap may be much wider than r²SCAN's, as it was by 1.5 to 2 eV in our tests of three dioxides.", "r²SCAN+rVV10 can choose the wrong magnetic order, or give one to a crystal that really has none."], "caution": "Some of these results are doubtful; see the notes after them.", "values": {"electron_mass_mₑ": 24, "electron_masses_by_direction_mₑ": {"in the ab plane": 18, "along c": "over 50"}, "electron_density_of_states_mass_mₑ": 9.5, "effective_density_of_conduction_states_at_300_K_per_cm3": 7.3e+20, "distance_to_the_next_conduction_band_of_its_spin_eV": 0.0, "hole_mass_mₑ": 0.93, "hole_masses_by_direction_mₑ": {"in the ab plane": 0.77, "along c": 1.6}, "hole_density_of_states_mass_mₑ": 0.9, "effective_density_of_valence_states_at_300_K_per_cm3": 2.1e+19, "distance_to_the_next_valence_band_of_its_spin_eV": 0.3}, "structure": {"cell": {"a": 8.147, "c": 9.894}, "sites": [["Cs", "1a", 0, 0, 0], ["Cs", "2d", "1/3", "2/3", 0.2684], ["Tl", "2d", "1/3", "2/3", 0.8279], ["Np", "1b", 0, 0, 0.5], ["Cl", "3e", 0.5, 0, 0], ["Cl", "6i", 0.1483, 0.8517, 0.6559]], "relaxed_in": "r²SCAN+rVV10", "starting_structure": "a calculated one from the Alexandria database"}, "ground_state": {"method": "r²SCAN+rVV10", "program": "dft", "energy_above_hull_meV_per_atom": 82, "magnetic_order": "antiferromagnetic"}, "notes_on_the_results": {"notes": ["Electrons: 17.9 mₑ in the ab plane and 69 along c, with a harmonic mean of 23.7. Their density-of-states mass, with all bands and valleys, is 9.48 mₑ. At the edge's own wavevector, the next band of its spin lies 0.09 eV higher. Among the states within 0.1 eV of the edge, that vertical distance falls to zero.", "The gap of these bands, 0.88 eV, is well under HSE06's, 1.64, so their edges may be other states than the real ones, or have other shapes.", "The magnetic cell is twice as large as the crystal's primitive cell. That folds the bands, so the next band can be the same one, brought from another wavevector.", "The remaining notes are on the crystal's structure and ground state.", "The ground state's band edges weren't searched for again with spin–orbit coupling, so its gap with that may be too wide."]}, "run_times": {"this_property": ["r²SCAN+rVV10 single point with band energies, 6 runs (30 atoms, 72 k-points, spin-polarised): from 4.1 min (bands at 18 k-points) to 28 min (bands at 320 k-points) on 16 vCPUs (Intel Xeon), summing to 67 min.", "BoltzTraP2, band interpolation and Boltzmann transport (30 atoms, 12 bands, 410 irreducible k-points): 7 s on 4 vCPUs (AMD EPYC).", "Together these used 18 vCPU-hours."]}}